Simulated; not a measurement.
{"material": "amorphous Hf₈₃Sc₁₁Ta₆ oxide", "family": "amorphous high-κ oxides", "design": {"base": "Hf", "second": "Sc", "second_percent": 11, "third": "Ta", "third_percent": 6, "fourth": null, "fourth_percent": 0, "nitrogen": 0}, "nominal_atomic_percent": {"Hf": 27.9, "O": 66.39, "Sc": 3.7, "Ta": 2.02}, "method": "One cell of this glass, which learned potentials quenched from the melt and DFT then relaxed. One cell's values scatter about the glass's. Springs kept the hot anions from pairing. So fast a quench leaves more disorder than a real glass has, and the composition may really crystallise or unmix. VASP then calculated the cells in r²SCAN+rVV10 at one k-point, without spin. A cell counts as relaxed if no force is over 0.15 eV/Å. A learned potential proposes how the ions follow a strain or a field, and directions in which it slides are pinned. That can leave one cell's modulus a fifth too high. The moduli are Voigt's averages, an upper bound. Neighbours are counted within 1.32 times the cation's usual distance to its three nearest anions, and their means are over the cations. The mean bond length averages each kind of bond's median. The formation energy is from the elements' crystals and molecules, whose runs had their own cutoff and k-meshes, with no correction. The electrons' responses are plain r²SCAN's. The spectrum is of independent electrons on a finer mesh, with the empty bands raised by HSE06's shift. Tauc's line is fitted where α is 30,000 to 200,000 per cm, and no gap is given where it ends well below the cells' lowest transitions. The index is at 633 nm, from ε∞ in a finite field, with that spectrum's dispersion.", "check_against_measurements": {"summary": "Against measurements on dense films and bulk glasses of oxides and oxynitrides, this method's mean error, and its root-mean-square error in a change, were: density 1% low and 5% (45 cases); Young's modulus 18% low and 21% (29 cases); index 1% high and 3% (34 cases); dielectric constant κ 3% low and 37% (76 cases); Tauc gap 13% low and 23% (31 cases, and 1 with no value). Over amorphous materials of all sorts, they were 1% high and 2% for 50 bond lengths, and 1% high and 13% for 53 coordination numbers. No formation energy or thermal conductivity was compared.", "properties": {"density": {"bar": "met", "least_change_taken_as_resolved": "12%"}, "Young's modulus": {"bar": "missed, with an error in a change of 21% (23% among films), against a bar of 11% and 64% for predicting no change", "least_change_taken_as_resolved": "26%"}, "refractive index": {"bar": "missed, with an error in a change of 4.1% among films, against a bar of 3.5% and 19% for predicting no change", "least_change_taken_as_resolved": "7%"}, "dielectric constant κ": {"bar": "missed, with an error in a change of 37% (45% among films), against a bar of 15% and 90% for predicting no change", "least_change_taken_as_resolved": "57%"}, "Tauc gap": {"bar": "missed, with an error in a change of 23%, against a bar of 9% and 39% for predicting no change", "least_change_taken_as_resolved": "26%"}, "mean bond length": {"bar": "missed, with an error in a change of 2.7% among films, against a bar of 2% and 22% for predicting no change", "least_change_taken_as_resolved": "4%"}, "mean coordination number": {"bar": "missed, with an error in a change of 13% (15% among films), against a bar of 10% and 69% for predicting no change", "least_change_taken_as_resolved": "17%"}}}, "atoms_in_the_cell": {"Hf": 28, "O": 67, "Sc": 4, "Ta": 2}, "density_g_per_cm3": 8.867, "youngs_modulus_gpa": 132.318, "mean_coordination": 6.294, "mean_bond_length_angstrom": 2.095, "formation_energy_ev_per_atom": -3.691, "static_dielectric_constant": 22.089, "refractive_index": 2.104, "tauc_gap_ev": 5.295, "bulk_modulus_gpa": 125.455, "shear_modulus_gpa": 49.961, "electronic_dielectric_constant": 4.295, "hse06_gap_between_levels_at_gamma_ev": 5.352, "failures": [], "structure_from_the_learned_potential": {"cubic_cell_side_angstrom": 10.764, "positions_angstrom": {"Hf": [[4.173, 4.371, 1.655], [0.937, 1.072, 8.469], [10.198, 3.951, 0.979], [2.927, 3.336, 5.853], [7.607, 3.175, 3.729], [9.573, 5.745, 5.505], [10.501, 0.4, 0.916], [7.855, 8.167, 4.662], [6.185, 8.869, 2.256], [1.994, 8.953, 9.475], [6.621, 4.385, 10.253], [1.968, 1.772, 3.145], [5.135, 5.852, 4.654], [5.923, 3.058, 7.081], [9.72, 6.113, 9.431], [9.465, 9.575, 7.171], [10.502, 2.203, 5.416], [1.844, 5.899, 3.507], [6.635, 1.417, 0.858], [5.187, 7.295, 10.345], [5.302, 0.614, 4.424], [1.291, 6.521, 7.18], [4.99, 10.695, 8.384], [0.527, 9.37, 4.496], [7.925, 9.126, 10.202], [8.42, 1.742, 8.524], [2.913, 8.84, 1.998], [1.66, 6.166, 0.2]], "O": [[10.19, 6.557, 0.609], [4.79, 4.443, 6.045], [3.315, 2.305, 1.6], [3.483, 4.633, 3.706], [6.791, 9.975, 4.153], [6.197, 7.4, 3.734], [5.209, 7.312, 6.291], [6.57, 1.486, 2.9], [5.249, 3.777, 8.932], [10.185, 5.658, 7.458], [4.856, 1.032, 10.256], [3.558, 1.798, 4.448], [0.478, 9.855, 8.232], [1.287, 2.394, 6.905], [1.282, 0.056, 10.361], [9.362, 9.807, 5.059], [3.919, 2.332, 7.26], [9.847, 1.007, 7.039], [2.461, 4.868, 7.367], [4.629, 7.977, 1.446], [2.519, 9.489, 4.813], [9.671, 9.342, 0.275], [7.838, 3.406, 7.591], [10.172, 1.708, 9.675], [7.48, 2.413, 10.152], [6.321, 2.171, 5.283], [3.044, 4.574, 0.013], [3.228, 7.195, 9.832], [5.703, 3.232, 1.006], [3.462, 9.721, 0.137], [10.444, 10.062, 2.656], [0.778, 4.98, 2.071], [7.691, 6.379, 5.886], [1.165, 7.918, 3.161], [3.413, 7.081, 4.574], [4.535, 10.05, 2.944], [5.791, 8.894, 8.936], [8.983, 1.642, 4.236], [6.352, 6.148, 9.082], [6.411, 1.208, 7.886], [8.626, 4.706, 10.297], [9.21, 3.905, 5.024], [0.415, 2.234, 1.666], [7.645, 8.884, 6.577], [8.63, 0.93, 1.352], [0.475, 4.693, 10.057], [2.995, 10.606, 8.515], [1.429, 8.28, 0.643], [0.812, 0.699, 4.527], [0.902, 5.793, 5.294], [8.603, 3.756, 2.133], [7.001, 7.736, 0.525], [0.823, 7.15, 9.095], [0.08, 8.156, 6.24], [2.324, 2.151, 9.685], [5.443, 5.59, 0.667], [9.472, 7.054, 3.978], [6.17, 4.565, 3.545], [8.239, 8.775, 2.625], [2.107, 0.081, 1.958], [8.35, 10.46, 8.733], [6.583, 10.195, 0.678], [2.669, 8.111, 7.351], [2.917, 6.383, 1.85], [8.677, 7.786, 8.75], [4.785, 10.17, 6.223], [1.273, 3.239, 4.425]], "Sc": [[10.061, 8.049, 1.913], [6.833, 7.34, 7.537], [3.251, 3.759, 8.923], [8.502, 0.038, 3.267]], "Ta": [[3.743, 8.543, 5.902], [3.061, 0.899, 0.208]]}}, "structure_relaxed_by_dft": {"cubic_cell_side_angstrom": 10.738, "positions_angstrom": {"Hf": [[4.185, 4.351, 1.677], [0.944, 1.064, 8.445], [10.174, 3.893, 0.94], [2.931, 3.311, 5.838], [7.588, 3.182, 3.727], [9.556, 5.757, 5.512], [10.481, 0.376, 0.905], [7.831, 8.162, 4.653], [6.166, 8.841, 2.244], [1.981, 8.923, 9.453], [6.617, 4.372, 10.237], [1.953, 1.753, 3.14], [5.105, 5.845, 4.636], [5.92, 3.063, 7.071], [9.689, 6.105, 9.402], [9.431, 9.545, 7.167], [10.477, 2.212, 5.402], [1.813, 5.858, 3.494], [6.626, 1.417, 0.853], [5.174, 7.274, 10.321], [5.295, 0.625, 4.406], [1.307, 6.488, 7.182], [4.97, 10.696, 8.341], [0.499, 9.325, 4.482], [7.893, 9.109, 10.165], [8.417, 1.753, 8.496], [2.895, 8.797, 2.014], [1.661, 6.139, 0.203]], "O": [[10.159, 6.55, 0.596], [4.792, 4.441, 6.037], [3.315, 2.293, 1.612], [3.47, 4.621, 3.72], [6.771, 9.951, 4.137], [6.176, 7.383, 3.73], [5.177, 7.3, 6.274], [6.564, 1.483, 2.895], [5.24, 3.778, 8.913], [10.17, 5.625, 7.449], [4.853, 1.029, 10.225], [3.549, 1.786, 4.446], [0.464, 9.821, 8.223], [1.301, 2.395, 6.882], [1.288, 0.049, 10.327], [9.325, 9.794, 5.06], [3.935, 2.298, 7.246], [9.846, 1.02, 7.039], [2.477, 4.852, 7.355], [4.608, 7.955, 1.427], [2.49, 9.479, 4.776], [9.64, 9.319, 0.271], [7.839, 3.427, 7.562], [10.159, 1.709, 9.686], [7.475, 2.406, 10.123], [6.304, 2.182, 5.263], [3.046, 4.553, 0.031], [3.221, 7.163, 9.795], [5.695, 3.218, 1.002], [3.451, 9.686, 0.135], [10.418, 10.019, 2.656], [0.764, 4.95, 2.041], [7.663, 6.371, 5.868], [1.156, 7.875, 3.155], [3.399, 7.083, 4.531], [4.515, 10.031, 2.931], [5.781, 8.892, 8.918], [8.941, 1.645, 4.253], [6.376, 6.132, 9.067], [6.418, 1.215, 7.864], [8.624, 4.681, 10.273], [9.195, 3.927, 4.982], [0.417, 2.206, 1.678], [7.6, 8.878, 6.563], [8.618, 0.93, 1.348], [0.48, 4.677, 10.021], [2.974, 10.582, 8.482], [1.425, 8.257, 0.645], [0.783, 0.698, 4.519], [0.905, 5.776, 5.297], [8.57, 3.718, 2.103], [6.988, 7.713, 0.526], [0.816, 7.127, 9.081], [0.047, 8.11, 6.244], [2.317, 2.138, 9.665], [5.429, 5.577, 0.665], [9.48, 7.078, 3.978], [6.114, 4.551, 3.498], [8.213, 8.756, 2.616], [2.087, 0.066, 1.947], [8.336, 10.452, 8.72], [6.575, 10.17, 0.678], [2.649, 8.099, 7.315], [2.905, 6.367, 1.862], [8.664, 7.787, 8.701], [4.769, 10.167, 6.198], [1.275, 3.241, 4.405]], "Sc": [[10.02, 8.013, 1.912], [6.802, 7.325, 7.516], [3.247, 3.749, 8.92], [8.484, 0.047, 3.262]], "Ta": [[3.723, 8.538, 5.863], [3.058, 0.885, 0.215]]}}, "run_times": ["melt and quench on the learned potential PET-MAD-S 1.6 (with VASP's single points, to correct its pressure), 6 runs (99 to 101 atoms): 7,357 to 10,701 s each on 4 vCPUs (AMD EPYC).", "r²SCAN+rVV10 relaxation in VASP, 6 runs (99 to 101 atoms): 511 to 1,324 s each on 16 vCPUs (AMD EPYC).", "r²SCAN response to a field in VASP, 4 runs (101 atoms): 1,834 to 2,826 s each on 16 vCPUs (AMD EPYC, Intel Xeon).", "r²SCAN+rVV10 force constants in VASP, 4 runs (101 atoms): 600 to 952 s each on 16 vCPUs (AMD EPYC, Intel Xeon).", "r²SCAN+rVV10 elastic constants in VASP, 6 runs (99 to 101 atoms): 1,278 to 2,597 s each on 16 vCPUs (AMD EPYC, Intel Xeon).", "HSE06 levels in VASP, 4 runs (101 atoms): 301 to 388 s each on 16 vCPUs (AMD EPYC).", "r²SCAN optical spectrum in VASP, 4 runs (101 atoms): 608 to 939 s each on 16 vCPUs (AMD EPYC, Intel Xeon)."]}